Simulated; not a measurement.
{"material": "Fm-3m Co(100) on Pnma SrRuO₃(010)", "family": "joints between two conductors", "design": {"substrate": "SrRuO3", "film": "Co Fm-3m", "fit": 1}, "method": "One abrupt interface between two stoichiometric slabs in vacuum, at 0 K, with the film strained to the substrate. Indices are on the axes of each space group's standard setting. Each crystal was relaxed beforehand in r²SCAN+rVV10 in VASP. The learned potential PET-MAD ranked its faces and endings, and with D3 chose the arrangement, and but for magnetic metals and some other magnets set the film's thinning and inner displacements and each slab's far face, which DFT holds as they are. r²SCAN+rVV10 in our DFT code (PAW, 480 eV, dipole correction) relaxed up to 6 Å on each side of the interface, and the same atoms of each slab alone, for up to three pairs of endings. The values are those of the pair with the highest work of separation less the cost of its two cuts, which is the potential's less what the bare slabs gain in DFT.", "check_against_measurements": {"summary": "The works were compared with published values for 30 pairs. The 6 pairs of solid elements, whose values rest on estimated surface energies, were 0.27 J/m² off (root mean square), but the 24 of a metal on a carbide, nitride or boride, mostly measured as liquid drops and then raised by 28% (the median by which the solid metals' calculated surface energies exceed their liquids' measured surface tensions), were 1.3 J/m² too high on average, and their differences hardly beat predicting none (1.15 against 1.26 J/m²). The work functions of 41 faces, nearly all of elements, were 0.31 eV off, and 0.11 eV too low on average. Works between other compounds, and the distance, are unchecked. About a fifth of the library was added after this comparison: most of its magnets, ordered alloys and semimetals, every crystal of over 24 atoms, and those with Pr, Nd or a noble gas.", "properties": {"work of separation": {"bar": "missed, with an error in a change of 1.18 J/m², against a bar of 0.45 and 1.44 for predicting no change", "least_change_taken_as_resolved": "1.45 J/m²"}, "contact potential": {"bar": "missed, with an error in a change of 0.41 eV, against a bar of 0.30 and 0.82 for predicting no change", "least_change_taken_as_resolved": "0.45 eV"}}}, "warnings": ["Nothing tests how far the two crystals would react in time, or whether this interface could be grown. Other faces, endings or oxygen contents can give very different values."], "substrate": {"formula": "SrRuO3", "space_group": "Pnma", "lattice_lengths_A": [5.531, 7.848, 5.568], "face": "(010)", "cells_in_the_ending": 1, "outer_planes_before_relaxing": "Ru₂O₂, O₂ at 0.5 Å, Sr₂O₂ at 2.2 Å", "on_the_relaxed_bare_face": "each element's outermost atom lies at a depth of 0.0 Å for O, 0.3 Å for Ru and 2.1 Å for Sr", "bare_work_function_eV": 4.78}, "film": {"formula": "Co", "space_group": "Fm-3m", "lattice_lengths_A": [3.502, 3.502, 3.502], "face": "(100)", "cells_in_the_ending": 1, "outer_planes_before_relaxing": "Co, Co at 1.8 Å", "note": "The lattice lengths are the unstrained crystal's, and the bare levels the strained film's.", "bare_work_function_eV": 4.47}, "fit": "5 cells of Co(100) on 1 of SrRuO₃(010), with [031] along [100], in 30.8 Å² and 65 atoms; the film is strained by +0.5% and −0.1% in the plane and −0.2% along its normal", "values": {"work_of_separation_J_per_m2": 3.45, "shortest_distance_across_A": 1.9, "contact_potential_eV": -0.3}, "standard_errors": {}, "definitions": {"work_of_separation_J_per_m2": "The energy to part the interface into two relaxed slabs, with the film still strained.", "shortest_distance_across_A": "The shortest distance between an atom of the substrate and one of the film.", "contact_potential_eV": "The film's work function less the substrate's, on the bare faces that join."}, "search": ["the learned potential PET-MAD, with D3's dispersion, relaxed 32 placings of 2 pairs of endings, and has a work of separation of 3.21 J/m² for this one", "SrRuO₃ ends, before relaxing and in one cell of its face, in Ru₂O₂, O₂ at 0.5 Å, Sr₂O₂ at 2.2 Å", "the potential has no spin, and was given Ni in place of Co", "in the search, ferromagnetic SrRuO₃ kept its bulk's structure throughout", "in the search, ferromagnetic Co kept its bulk's structure throughout"], "other_endings": [], "bonding": "shortest distance across 1.90 Å (Co–O, the film's atom first); contacts within 1.17 times their covalent radii and 0.7 Å of both atoms' shortest: Co–O 13.0 per nm² at 1.90–1.99 Å, Co–Ru 13.0 per nm² at 2.24–2.63 Å", "structure": {"cell_A": [[5.532, 0.0, 0.0], [0.0, 5.568, 0.0], [0.0, 0.0, 35.84]], "symbols": "Sr Sr O O O O Ru Ru O O Sr Sr O O O O Ru Ru O O Sr Sr O O O O Ru Ru O O Co Co Co Co Co Co Co Co Co Co Co Co Co Co Co Co Co Co Co Co Co Co Co Co Co Co Co Co Co Co Co Co Co Co Co", "substrate_atoms": 30, "positions_from_the_learned_potential_A": [[5.41, 2.77, 6.75], [2.64, 0.02, 6.75], [2.79, 3.09, 6.75], [0.02, 5.26, 6.75], [3.99, 1.23, 8.48], [1.22, 1.55, 8.48], [0.0, 0.0, 8.71], [2.77, 2.78, 8.71], [1.54, 4.34, 8.93], [4.31, 4.01, 8.93], [0.12, 2.8, 10.67], [2.89, 5.55, 10.67], [2.75, 2.48, 10.67], [5.51, 0.31, 10.67], [4.31, 4.01, 12.41], [1.54, 4.34, 12.41], [2.77, 2.78, 12.63], [0.0, 0.0, 12.63], [1.22, 1.55, 12.86], [3.99, 1.23, 12.86], [5.41, 2.77, 14.59], [2.64, 0.02, 14.59], [2.79, 3.09, 14.59], [0.02, 5.26, 14.59], [3.99, 1.23, 16.33], [1.22, 1.55, 16.33], [0.0, 0.0, 16.56], [2.77, 2.78, 16.56], [1.54, 4.34, 16.78], [4.31, 4.01, 16.78], [2.47, 2.54, 29.09], [1.92, 0.87, 27.35], [2.47, 2.54, 25.6], [1.92, 0.87, 23.85], [2.47, 2.54, 22.11], [1.92, 0.87, 20.36], [2.47, 2.54, 18.61], [3.58, 0.31, 29.09], [3.02, 4.21, 27.35], [3.58, 0.31, 25.6], [3.02, 4.21, 23.85], [3.58, 0.31, 22.11], [3.02, 4.21, 20.36], [3.58, 0.31, 18.61], [0.26, 1.43, 29.09], [5.24, 5.33, 27.35], [0.26, 1.43, 25.6], [5.24, 5.33, 23.85], [0.26, 1.43, 22.11], [5.24, 5.33, 20.36], [0.26, 1.43, 18.61], [1.36, 4.77, 29.09], [0.81, 3.1, 27.35], [1.36, 4.77, 25.6], [0.81, 3.1, 23.85], [1.36, 4.77, 22.11], [0.81, 3.1, 20.36], [1.36, 4.77, 18.61], [4.68, 3.65, 29.09], [4.13, 1.98, 27.35], [4.68, 3.65, 25.6], [4.13, 1.98, 23.85], [4.68, 3.65, 22.11], [4.13, 1.98, 20.36], [4.68, 3.65, 18.61]], "relaxed_positions_A": [[5.41, 2.77, 6.75], [2.64, 0.02, 6.75], [2.79, 3.09, 6.75], [0.02, 5.26, 6.75], [3.99, 1.23, 8.48], [1.22, 1.55, 8.48], [0.0, 0.0, 8.71], [2.77, 2.78, 8.71], [1.54, 4.34, 8.93], [4.31, 4.01, 8.93], [0.12, 2.8, 10.67], [2.89, 5.55, 10.67], [2.75, 2.48, 10.67], [5.51, 0.31, 10.67], [4.29, 3.99, 12.42], [1.53, 4.32, 12.4], [2.74, 2.75, 12.62], [-0.02, -0.02, 12.62], [1.19, 1.53, 12.83], [3.95, 1.19, 12.85], [5.39, 2.74, 14.59], [2.61, -0.07, 14.58], [2.72, 2.97, 14.56], [-0.01, 5.28, 14.58], [3.69, 0.93, 16.58], [0.91, 1.63, 16.61], [-0.11, -0.11, 16.69], [2.67, 2.67, 16.7], [1.63, 4.43, 16.72], [4.4, 3.71, 16.69], [2.53, 2.62, 29.05], [1.98, 0.95, 27.3], [2.53, 2.62, 25.55], [1.98, 0.95, 23.81], [2.53, 2.62, 22.05], [1.96, 0.89, 20.35], [2.53, 2.64, 18.93], [3.64, 0.39, 29.05], [3.08, 4.29, 27.3], [3.64, 0.39, 25.55], [3.08, 4.29, 23.81], [3.65, 0.4, 22.08], [3.13, 4.36, 20.35], [3.64, 0.54, 18.51], [0.32, 1.5, 29.05], [5.3, 5.4, 27.3], [0.32, 1.5, 25.55], [5.3, 5.4, 23.81], [0.33, 1.49, 22.08], [5.3, 5.42, 20.25], [0.47, 1.55, 18.54], [1.42, 4.84, 29.05], [0.87, 3.17, 27.3], [1.42, 4.84, 25.55], [0.87, 3.17, 23.81], [1.41, 4.84, 22.08], [0.81, 3.21, 20.36], [1.48, 4.76, 18.6], [4.74, 3.73, 29.05], [4.19, 2.06, 27.3], [4.74, 3.73, 25.55], [4.19, 2.06, 23.81], [4.73, 3.74, 22.08], [4.26, 2.03, 20.33], [4.67, 3.73, 18.58]], "largest_force_eV_per_A": 0.061}, "run_times": ["structure search with the learned potential PET-MAD and D3 (65 atoms): 84 s on 16 vCPUs (AMD EPYC).", "r²SCAN+rVV10 relaxation of a slab in our DFT code, 3 runs (30 to 65 atoms): 71 to 543 s each on 16 vCPUs (AMD EPYC).", "r²SCAN+rVV10 single point of a slab in our DFT code, 3 runs (30 to 65 atoms): 64 to 270 s each on 16 vCPUs (AMD EPYC, Intel Xeon)."]}